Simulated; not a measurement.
{"material": "amorphous Ga₃₈In₃₇Sn₂₅ oxide", "family": "amorphous oxide semiconductors", "design": {"base": "Sn", "second": "Ga", "second_percent": 38, "third": "In", "third_percent": 37, "fourth": null, "fourth_percent": 0}, "nominal_atomic_percent": {"Ga": 14.48, "In": 14.1, "O": 61.9, "Sn": 9.52}, "method": "One cell of this glass, which learned potentials quenched from the melt and DFT then relaxed. One cell's values scatter about the glass's. Springs kept the hot anions from pairing. So fast a quench leaves more disorder than a real glass has, and the composition may really crystallise or unmix. VASP then calculated the cells in r²SCAN+rVV10 at one k-point, without spin. A cell counts as relaxed if no force is over 0.15 eV/Å. A learned potential proposes how the ions follow a strain or a field, and directions in which it slides are pinned. That can leave one cell's modulus a fifth too high. The moduli are Voigt's averages, an upper bound. Neighbours are counted within 1.32 times the cation's usual distance to its three nearest anions, and their means are over the cations. The mean bond length averages each kind of bond's median. The formation energy is from the elements' crystals and molecules, whose runs had their own cutoff and k-meshes, with no correction. The electrons' responses are plain r²SCAN's. ε∞ is from our DFT code, by perturbation theory on a 3×3×3 mesh, with the cells as VASP had relaxed them. The ions' part of κ is VASP's, with Born charges from a finite field at one k-point. The spectrum is VASP's, of independent electrons on a 3×3×3 mesh, with the empty bands raised by HSE06's shift. Tauc's line is fitted where α is 30,000 to 200,000 per cm, and no gap is given where it ends well below the cells' lowest transitions. The index is at 633 nm, from our DFT code's ε∞, with that spectrum's dispersion.", "check_against_measurements": {"summary": "Against measurements on dense films and bulk glasses of oxides and oxynitrides, this method's mean error, and its root-mean-square error in a change, were: density 1% low and 5% (45 cases); Young's modulus 18% low and 21% (29 cases); index 1% high and 3% (34 cases); dielectric constant κ 3% low and 37% (76 cases); Tauc gap 13% low and 23% (31 cases, and 1 with no value). Over amorphous materials of all sorts, they were 1% high and 2% for 50 bond lengths, and 1% high and 13% for 53 coordination numbers. No formation energy or thermal conductivity was compared. Those cases had ε∞ from VASP's finite field at one k-point, so the index and κ with our DFT code's ε∞ haven't been compared with measurements.", "properties": {"density": {"bar": "met", "least_change_taken_as_resolved": "12%"}, "Young's modulus": {"bar": "missed, with an error in a change of 21% (23% among films), against a bar of 11% and 64% for predicting no change", "least_change_taken_as_resolved": "26%"}, "refractive index": {"bar": "missed, with an error in a change of 4.1% among films, against a bar of 3.5% and 19% for predicting no change", "least_change_taken_as_resolved": "7%"}, "dielectric constant κ": {"bar": "missed, with an error in a change of 37% (45% among films), against a bar of 15% and 90% for predicting no change", "least_change_taken_as_resolved": "57%"}, "mean bond length": {"bar": "missed, with an error in a change of 2.7% among films, against a bar of 2% and 22% for predicting no change", "least_change_taken_as_resolved": "4%"}, "mean coordination number": {"bar": "missed, with an error in a change of 13% (15% among films), against a bar of 10% and 69% for predicting no change", "least_change_taken_as_resolved": "17%"}}}, "atoms_in_the_cell": {"Ga": 14, "In": 14, "O": 60, "Sn": 9}, "density_g_per_cm3": 6.257, "youngs_modulus_gpa": 105.713, "mean_coordination": 5.243, "mean_bond_length_angstrom": 2.038, "formation_energy_ev_per_atom": -1.851, "static_dielectric_constant": 13.702, "refractive_index": 2.079, "bulk_modulus_gpa": 110.317, "shear_modulus_gpa": 39.437, "electronic_dielectric_constant": 4.119, "hse06_gap_between_levels_at_gamma_ev": 2.597, "failures": [], "structure_from_the_learned_potential": {"cubic_cell_side_angstrom": 10.72, "positions_angstrom": {"Ga": [[6.551, 0.391, 4.018], [5.91, 1.907, 0.717], [0.708, 10.113, 3.794], [0.387, 2.213, 5.393], [3.537, 9.524, 4.829], [4.151, 10.459, 2.122], [5.841, 4.723, 6.413], [6.7, 9.083, 6.628], [8.545, 2.096, 10.367], [8.94, 3.456, 6.582], [0.538, 2.967, 8.754], [3.96, 8.761, 10.336], [8.928, 8.413, 4.406], [1.105, 8.737, 8.858]], "In": [[9.872, 5.515, 3.855], [4.648, 5.18, 1.293], [4.909, 1.362, 6.418], [7.213, 8.249, 9.416], [0.944, 7.55, 5.912], [2.657, 3.965, 6.508], [3.359, 2.687, 10.044], [1.972, 5.845, 9.682], [9.403, 0.198, 7.682], [6.477, 4.755, 9.232], [2.303, 7.418, 2.459], [0.586, 0.508, 0.544], [6.232, 3.55, 3.682], [9.198, 2.124, 3.0]], "O": [[7.86, 6.387, 8.694], [1.311, 2.158, 7.09], [6.395, 5.806, 0.397], [8.095, 9.39, 7.852], [5.56, 8.443, 7.94], [9.429, 1.692, 6.33], [2.708, 9.768, 9.41], [0.376, 6.916, 8.736], [4.994, 9.48, 3.633], [1.594, 1.583, 9.739], [7.978, 9.926, 3.426], [1.612, 2.432, 1.823], [3.263, 0.031, 6.166], [8.321, 4.011, 10.158], [4.624, 3.368, 6.232], [3.622, 7.112, 9.493], [0.05, 9.392, 10.218], [6.819, 7.486, 2.482], [9.933, 3.713, 5.0], [0.594, 10.187, 7.726], [0.102, 1.151, 3.921], [0.437, 9.724, 2.022], [6.969, 1.295, 10.091], [4.436, 7.965, 5.558], [9.796, 1.725, 9.087], [5.751, 8.967, 0.017], [4.955, 1.611, 4.179], [9.806, 4.021, 2.115], [3.309, 9.048, 1.314], [1.993, 8.582, 4.226], [7.812, 5.094, 3.296], [0.332, 4.352, 10.261], [2.531, 6.004, 6.429], [1.195, 5.575, 3.054], [7.279, 3.895, 7.2], [5.129, 5.612, 7.824], [6.399, 0.033, 5.91], [7.041, 3.089, 1.697], [2.781, 4.661, 0.536], [2.31, 4.021, 8.607], [4.354, 3.768, 2.77], [8.403, 8.947, 0.368], [2.732, 0.222, 3.367], [1.215, 7.057, 0.723], [7.554, 2.01, 4.206], [5.189, 3.526, 10.416], [10.359, 9.371, 5.148], [9.502, 1.411, 1.082], [4.066, 1.426, 1.095], [6.084, 0.311, 1.992], [9.287, 6.323, 0.433], [9.837, 6.79, 5.474], [9.674, 7.534, 2.896], [2.234, 8.356, 7.325], [3.988, 1.49, 8.327], [4.186, 6.648, 2.721], [7.247, 7.986, 5.251], [2.049, 2.987, 4.736], [10.122, 4.246, 7.82], [5.732, 5.403, 4.772]], "Sn": [[2.323, 0.453, 7.944], [7.009, 9.261, 1.708], [3.945, 7.235, 7.408], [8.014, 4.96, 1.328], [0.995, 4.312, 1.512], [3.138, 2.235, 3.211], [9.598, 5.576, 9.267], [10.186, 8.13, 1.025], [5.643, 7.302, 4.036]]}}, "structure_relaxed_by_dft": {"cubic_cell_side_angstrom": 10.697, "positions_angstrom": {"Ga": [[6.558, 0.403, 4.02], [5.901, 1.901, 0.709], [0.669, 10.058, 3.816], [0.399, 2.196, 5.366], [3.52, 9.518, 4.822], [4.151, 10.427, 2.113], [5.829, 4.728, 6.39], [6.678, 9.054, 6.635], [8.53, 2.078, 10.326], [8.916, 3.423, 6.543], [0.53, 2.956, 8.727], [3.949, 8.744, 10.318], [8.896, 8.372, 4.421], [1.104, 8.731, 8.841]], "In": [[9.854, 5.505, 3.842], [4.636, 5.199, 1.279], [4.938, 1.378, 6.428], [7.19, 8.201, 9.418], [0.927, 7.507, 5.953], [2.652, 3.957, 6.489], [3.347, 2.693, 10.03], [1.954, 5.829, 9.637], [9.384, 0.165, 7.634], [6.462, 4.725, 9.202], [2.271, 7.408, 2.465], [0.613, 0.502, 0.569], [6.215, 3.548, 3.677], [9.18, 2.133, 2.984]], "O": [[7.83, 6.362, 8.638], [1.317, 2.151, 7.068], [6.382, 5.818, 0.369], [8.088, 9.328, 7.852], [5.532, 8.436, 7.958], [9.418, 1.663, 6.288], [2.708, 9.766, 9.401], [0.358, 6.914, 8.678], [4.998, 9.442, 3.622], [1.587, 1.581, 9.724], [7.981, 9.906, 3.423], [1.607, 2.428, 1.808], [3.287, 0.053, 6.165], [8.301, 4.0, 10.129], [4.611, 3.37, 6.199], [3.605, 7.09, 9.487], [0.056, 9.379, 10.208], [6.814, 7.459, 2.472], [9.918, 3.696, 4.956], [0.608, 10.179, 7.705], [0.111, 1.134, 3.889], [0.44, 9.674, 2.032], [6.947, 1.27, 10.046], [4.424, 7.954, 5.557], [9.763, 1.721, 9.026], [5.737, 8.955, 0.041], [4.956, 1.608, 4.179], [9.784, 4.024, 2.086], [3.275, 9.019, 1.319], [1.963, 8.559, 4.248], [7.791, 5.091, 3.289], [0.321, 4.347, 10.224], [2.51, 5.996, 6.436], [1.203, 5.558, 3.059], [7.25, 3.858, 7.178], [5.104, 5.599, 7.812], [6.407, 0.034, 5.914], [7.036, 3.086, 1.695], [2.776, 4.652, 0.524], [2.311, 4.014, 8.582], [4.352, 3.762, 2.743], [8.384, 8.931, 0.372], [2.74, 0.215, 3.368], [1.195, 7.009, 0.717], [7.552, 2.028, 4.214], [5.183, 3.521, 10.394], [10.3, 9.356, 5.196], [9.487, 1.392, 1.075], [4.047, 1.42, 1.091], [6.088, 0.33, 1.995], [9.25, 6.326, 0.401], [9.797, 6.763, 5.476], [9.662, 7.512, 2.894], [2.247, 8.356, 7.315], [4.003, 1.503, 8.331], [4.164, 6.647, 2.717], [7.214, 7.957, 5.249], [2.056, 2.984, 4.712], [10.102, 4.241, 7.772], [5.717, 5.408, 4.748]], "Sn": [[2.336, 0.467, 7.934], [6.997, 9.244, 1.718], [3.939, 7.227, 7.4], [7.991, 4.969, 1.318], [0.996, 4.314, 1.499], [3.143, 2.226, 3.197], [9.567, 5.562, 9.218], [10.162, 8.108, 1.015], [5.621, 7.3, 4.021]]}}, "run_times": ["r²SCAN response to a field in our DFT code, 4 runs (97 to 100 atoms): 26 s each on one H100."]}